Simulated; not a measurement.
{"formula": "CsTlWCl6", "space_group": "P312", "property": "electric field gradients and quadrupole couplings", "method": {"name": "r²SCAN+U+rVV10 (U = 3 eV on W)", "program": "dft", "known_error": "In our tests on 74 crystals, none a known magnet or with a U, 83 quadrupole couplings lay typically 10% from the measured ones, but small ones can be far off, and in four salts with nearly degenerate d orbitals Fe's Mössbauer splittings were mostly 1.6 to 3 times too large."}, "notes": ["The gradients are for atoms at rest. Vzz is the tensor's principal value of largest size. A coupling is the size of eQVzz/h, for the isotope's tabulated quadrupole moment Q (Stone, IAEA, INDC(NDS)-0833, 2021).", "Spin–orbit coupling is left out, which can move the gradients at and beside Tl and W. In our tests it moved some heavy elements' by next to nothing, and Bi's in Bi₂Se₃ by over half.", "We haven't compared a gradient at Tl and W with measurement, so the known error doesn't cover it.", "The gradients are those of the magnetic state, whose order, uneven filling of the orbitals or slight distortion can give a site a gradient or an asymmetry that the structure's symmetry forbids. Where it makes a site's atoms differ, the largest is given. An NQR line leaves out the hyperfine field of that order, which would split it.", "The remaining notes are on the crystal's structure and ground state.", "The magnetic orders were compared without spin–orbit coupling, which is strong on W, and can change which is lowest.", "r²SCAN+U+rVV10 can choose the wrong magnetic order, or give one to a crystal that really has none."], "caution": "The crystal's structure or ground state is in some doubt; see the notes after the results.", "structure": {"cell": {"a": 7.571, "c": 6.443}, "sites": [["Cs", "1a", 0, 0, 0], ["Tl", "1d", "1/3", "2/3", 0.5], ["W", "1f", "2/3", "1/3", 0.5], ["Cl", "6l", 0.4115, 0.0728, 0.7168]], "relaxed_in": "r²SCAN+U+rVV10 (U = 3 eV on W)", "starting_structure": "a calculated one from the Alexandria database"}, "values": {"sites": {"Cs": {"Vzz_1e21_V_per_m2": 0.34, "asymmetry": 0.0, "isotope": "133Cs", "quadrupole_coupling_size_MHz": 0.028, "highest_NQR_line_MHz": 0.006}, "Tl": {"Vzz_1e21_V_per_m2": 8.56, "asymmetry": 0.0}, "W": {"Vzz_1e21_V_per_m2": 30.3, "asymmetry": 0.0}, "Cl": {"Vzz_1e21_V_per_m2": 12.2, "asymmetry": 0.31, "Vzz_axis": "towards a neighbouring W", "isotope": "35Cl", "quadrupole_coupling_size_MHz": 24.1, "highest_NQR_line_MHz": 12.2}}}, "ground_state": {"method": "r²SCAN+U+rVV10", "program": "dft", "energy_above_hull_meV_per_atom": 116, "magnetic_order": "antiferromagnetic", "kind_of_order_is_decided_in_this_method": false}, "notes_on_the_results": {"notes": ["By Löwdin's projections, Cl's p orbital along the axis of Vzz holds 1.67 electrons, and the two across it 1.87 each on average. These counts move charge from anions to cations, so they compare only between sites with like neighbours, and to about 0.03 electron. In our tests an imbalance of under 0.2 electron followed the gradient poorly.", "The remaining notes are on the crystal's structure and ground state.", "The magnetic order is undecided, since the lowest states are too close to rank with confidence.", "The gap depends on the order: in r²SCAN+U+rVV10 and on the same k-points, another state, with a net moment of 2.0 μB per formula unit, has a gap that is 0.15 eV narrower.", "The electrons with a U may settle in several states, and this is the lowest that a search found in this cell.", "The gap in r²SCAN+U+rVV10 may be too narrow, but a U on Mo or W can also open a gap in a crystal that is really a metal."]}, "run_times": {"this_property": ["r²SCAN+U+rVV10 single point with electric field gradients (18 atoms, 75 k-points, spin-polarised): 32 s on 16 vCPUs (Intel Xeon).", "r²SCAN+U+rVV10 single point (18 atoms, 75 k-points, spin-polarised): 39 s on 16 vCPUs (Intel Xeon).", "Together these used 19 vCPU-minutes."]}}